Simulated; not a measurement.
{"subject": "Diffusion of one Ru adatom on one layer of pseudomorphic Co on Cu(111)", "series": ["Adatoms on one layer of pseudomorphic Co on Cu(111), in which the adatom changes", "Ru adatoms on Cu(111), with a pseudomorphic cap beneath them, in which the cap changes"], "substrate": "The cell has Co₁₆Cu₄₈ and one adatom, in 10.08 × 10.08 Å at 60°, and is 21.7 Å high. It was cut from the fcc crystal (a = 3.564 Å in PBEsol), with close-packed rows along x, and its lowest 32 atoms are held. The added element's arrangement is a chosen model, begun on the sites that continue the metal's own stacking, and wasn't compared with others, such as mixed, clustered or misfitted ones. In PBEsol the slab's moments of over 0.3 μB are all parallel. The clean slab was relaxed in each semilocal method, also from one random shake, which found nothing lower by over 0.02 eV. No other reconstruction was tried, whatever the real face does.", "method": {"PBEsol": "Plane-wave PAW in the DFT code, with a cutoff of 420 eV (the middle of a smooth one), 3 × 3 k-points centred on Γ, Gaussian smearing of 0.15 eV extrapolated to zero, and a dipole correction. Spin is collinear, with a free moment. Each site and saddle is converged to 0.03 eV/Å on DFT's own forces, and each saddle's DFT curvature along its path is negative or nearly zero, unless a doubt says otherwise. Forces had an SCF tolerance of 1e-6 eV an atom, which is looser than the default. Each energy had the default, and the program's search for lower electronic states. In a magnetic slab that search keeps the order of the slab's moments.", "r²SCAN+rVV10": "Converged in the same way at its own lattice constant (-0.1%), with a cutoff of 510 eV. PBEsol's points didn't give its barriers, so it had a search of its own, from those paths.", "RPBE": "Converged in the same way at its own lattice constant (+3.1%), with a cutoff of 420 eV. Its points began at PBEsol's, and it had no search of its own for other sites or paths.", "search": "The learned potential PET-OMat-S v1.0.0, corrected to this case's 9 PBEsol points, proposed the structures. From 6 unlike places it found 2 sites and traced 2 paths between sites, and 4 exchanges with one surface atom, of which DFT followed the lowest if it came within about 0.6 eV of the hops. Every energy here is DFT's, but which sites a saddle joins, and the stability of each point in other directions, rest on that corrected potential. An exchange that DFT didn't follow can still end far below the adatom's lowest site.", "left_out": "The energies have no zero-point or thermal part, and no spin–orbit coupling. The cell is neutral, and the surface has no defects but those named."}, "known_errors": ["No measurement on a strained, capped, alloyed or partly covered metal was compared. Against 87 measured barriers on flat faces, mostly of metals, r²SCAN+rVV10's median error is 26% (0.08 eV), more often too high than too low, which misses our mark of 20%. Between cases that share an adatom or a substrate and differ by over 0.1 eV, it has the right order in 169 of 186 pairs, with a mean error of 47% of the mean difference. The measurements have errors too, and those of different laboratories sometimes differ severalfold. On the 67 that all three have, the median errors are 25% in r²SCAN+rVV10, 26% in PBEsol and 19% in RPBE.", "Against 26 measured adsorption energies of metal atoms, nearly all on metals, r²SCAN+rVV10's median error is 26% (0.53 eV; always guessing the measured median gives 15%), and it binds too strongly in 21. That misses our mark of 10%.", "A harder search from other starts, begun on another potential, was made for 24 random cases of this sort. It changed none of 31 barriers by over 0.03 eV, and 2 more had a value in only one of the searches. Rearranged structures are only met by chance, and it met one over 0.1 eV below the usual search's lowest in 1 of those cases. In one its lowest site was 1.6 eV (20%) higher.", "In 15 random cases on flat metals, two more layers with a finer k-mesh and more vacuum changed barriers by a mean of 0.01 eV (2% of their mean size) and at most 0.03 eV, and adsorption energies by a mean of 0.04 eV (1% or less of their mean size) and at most 0.14 eV. In 1 case the larger cell gave no barrier. In one more the two cells' lowest sites were unlike structures, 2.8 eV apart.", "In 11 random cases on flat metals, a wider cell changed barriers by a mean of 0.01 eV (3% of their mean size) and at most 0.07 eV, and adsorption energies by a mean of 0.04 eV (1% of their mean size) and at most 0.11 eV. In one more the two cells' lowest sites were unlike structures, 1.1 eV apart."], "meanings": "An adsorption energy is from the clean slab and the free atom, and is negative where the atom binds. A barrier for hopping is the highest saddle on the lowest route that was found from the adatom's lowest site to a copy of it, less that site's energy. A structure counts as rearranged, and not as a site, if an atom of the slab has left its place, or if the adatom lies over 2 Å below where it would touch the slab from above (by covalent radii).", "energies_eV": {"barrier for hopping, in the easiest direction": {"PBEsol": 0.085, "r²SCAN+rVV10": 0.047, "RPBE": 0.061}, "adsorption energy": {"PBEsol": -6.001, "r²SCAN+rVV10": -5.545, "RPBE": -4.707}}, "agreement_between_methods": ["The barrier for hopping spans 0.038 eV among these 3 methods, or 59% of their mean size.", "The adsorption energy spans 1.294 eV among these 3 methods, or 24% of their mean size.", "They agree on the sign of each energy that more than one of them gives."], "rates_per_second": {"about": "At 25, 100, 250 and 400 °C, for crossing one copy of that saddle from the site that its barrier counts from, by transition-state theory with no tunnelling or recrossing. Every method takes PBEsol's prefactors, which treat the adatom alone, on a held slab, as a quantum harmonic oscillator. The prefactors haven't been checked against measurements, and an error of 0.1 eV in a barrier changes a rate 49-fold at 25 °C and 5.6-fold at 400 °C.", "hopping, in the easiest direction": {"prefactor": "2.2e12, 2.2e12, 2.2e12, 2.2e12 (from vibrations of 3.0, 3.0 and 5.7 THz at the site, and 3.9 and 6.0 THz across the saddle)", "note": "The barrier is under 3 kT from 25 °C in r²SCAN+rVV10 and RPBE, and from 100 °C in PBEsol. The motion is then no longer by separate hops, and the rate is only a scale.", "PBEsol": "8.0e10, 1.5e11, 3.3e11, 5.0e11", "r²SCAN+rVV10": "3.5e11, 5.0e11, 7.7e11, 9.7e11", "RPBE": "2.0e11, 3.3e11, 5.6e11, 7.6e11", "fastest_over_slowest": "4.4, 3.3, 2.3, 1.9"}}, "routes_in_PBEsol": {"barrier for hopping, in the easiest direction": "Routes of this height span the whole plane. On the corrected potential one of them has 2 moves, of 1.5 and 1.5 Å, and advances by (1.3, -2.2) Å."}, "sites_and_saddles_in_PBEsol": {"lowest site": {"place": "an hcp hollow (above an atom of the second layer)", "nearest_neighbours_A": "3 Co at 2.29", "height_over_the_clean_slab's_outermost_atom_A": 1.61, "most_displaced_atom_of_the_slab": "Co, by 0.16 Å", "adatom's_Bader_charge_e": -0.08, "adatom's_Hirshfeld_moment_muB_along_the_top_layer's": 1.85, "change_in_the_work_function_eV": -0.48, "atoms_around_the_adatom_A": "Ru 0.00 0.00 0.00; Co 0.00 -1.61 -1.63; Co -1.39 0.81 -1.63; Co 1.40 0.81 -1.63; Co -2.50 -1.44 -1.56; Co 0.01 2.90 -1.56; Co 2.51 -1.45 -1.56; Cu 0.00 0.00 -3.59; Co -1.28 -3.66 -1.60; Co -3.81 0.73 -1.60; Co 1.28 -3.66 -1.61; Co -2.53 2.94 -1.61; Co 3.81 0.72 -1.60"}, "saddle of the hop": {"energy_over_the_lowest_site_eV": 0.085, "place": "0.2 Å from a bridge", "nearest_neighbours_A": "2 Co at 2.25, 1 Co at 2.50", "height_over_the_clean_slab's_outermost_atom_A": 1.63, "most_displaced_atom_of_the_slab": "Co, by 0.22 Å", "adatom's_Bader_charge_e": -0.08, "adatom's_Hirshfeld_moment_muB_along_the_top_layer's": 1.96, "change_in_the_work_function_eV": -0.5, "adatom's_rough_share_of_the_motion_along_the_path": 0.87, "atoms_around_the_adatom_A": "Ru 0.00 0.00 0.00; Co -0.57 1.37 -1.69; Co 0.90 -1.18 -1.69; Co -1.70 -0.98 -1.55; Co 1.97 1.14 -1.54; Co -3.03 1.17 -1.60; Co -0.50 -3.21 -1.60; Cu 0.77 0.45 -3.63; Co 0.80 3.41 -1.62; Co 3.35 -1.01 -1.62; Cu -1.74 0.45 -3.65; Cu -0.48 -1.74 -3.65; Co -1.75 3.41 -1.64; Co 2.08 -3.22 -1.64"}, "other site 1": {"energy_over_the_lowest_site_eV": 0.058, "place": "an fcc hollow (above no atom of the second layer)", "nearest_neighbours_A": "3 Co at 2.29", "height_over_the_clean_slab's_outermost_atom_A": 1.64, "most_displaced_atom_of_the_slab": "Co, by 0.14 Å", "adatom's_Bader_charge_e": -0.07, "adatom's_Hirshfeld_moment_muB_along_the_top_layer's": 1.95, "change_in_the_work_function_eV": -0.51, "atoms_around_the_adatom_A": "Ru 0.00 0.00 0.00; Co 0.00 1.59 -1.65; Co -1.38 -0.80 -1.65; Co 1.38 -0.80 -1.65; Co 2.51 1.45 -1.59; Co -2.51 1.45 -1.59; Co 0.00 -2.91 -1.59; Cu 1.26 0.72 -3.65; Cu -1.26 0.72 -3.65; Cu 0.00 -1.45 -3.65"}}, "in_the_other_searches": {"r²SCAN+rVV10": {"lowest site": {"place": "0.3 Å from an fcc hollow (above no atom of the second layer)", "nearest_neighbours_A": "1 Co at 2.30, 1 Co at 2.31, 1 Co at 2.41", "size_of_the_adatom's_moment_muB": 2.41}, "saddle of the easiest hop": {"place": "0.2 Å from an hcp hollow (above an atom of the second layer)", "nearest_neighbours_A": "1 Co at 2.30, 1 Co at 2.32, 1 Co at 2.39", "size_of_the_adatom's_moment_muB": 2.37}}}, "clean_surface": {"work_function_eV": {"PBEsol": 5.3, "r²SCAN+rVV10": 5.27, "RPBE": 4.99}, "top_layer's_d_band_centre_from_the_Fermi_level_eV": {"PBEsol": {"Co": -1.33}}, "largest_Hirshfeld_moment_of_an_atom_muB": {"PBEsol": 1.73, "r²SCAN+rVV10": 1.89, "RPBE": 1.78}}, "free_atom": {"moment_muB": {"PBEsol": 4.0, "r²SCAN+rVV10": 4.0, "RPBE": 4.0}}, "run_times": ["r²SCAN+rVV10 relaxation of a bulk metal in the DFT code (1 atoms): 8 s on 8 vCPUs (AMD EPYC).", "r²SCAN+rVV10 relaxation of a clean slab (64 atoms): 3,403 s on 16 vCPUs (AMD EPYC).", "PBEsol relaxation of a bulk metal in the DFT code (1 atoms): 7 s on 8 vCPUs (AMD EPYC).", "PBEsol relaxation of a clean slab, 2 runs (64 atoms): 29 to 159 s each on 16 vCPUs (AMD EPYC).", "search for sites and paths on the learned potential PET-OMat-S v1.0.0 (65 atoms): 157 s on 8 vCPUs (AMD EPYC).", "PBEsol single points that steer the search in the DFT code, 2 runs (65 atoms): 228 to 344 s each on 16 vCPUs (AMD EPYC).", "search for sites and paths on the learned potential PET-OMat-S v1.0.0, corrected to the DFT points so far, 9 runs (65 atoms): 71 to 274 s each on 8 vCPUs (AMD EPYC, Intel Xeon).", "PBEsol points that settle a minimum, and its search for lower states, in the DFT code, 2 runs (65 atoms): 242 to 302 s each on 16 vCPUs (AMD EPYC, Intel Xeon).", "PBEsol points that settle a saddle, and its search for lower states, in the DFT code (65 atoms): 425 s on 16 vCPUs (Intel Xeon).", "PBEsol single point of a clean slab, with the search for lower states, in the DFT code (64 atoms): 158 s on 16 vCPUs (AMD EPYC).", "PBEsol states of a free atom in the DFT code (1 atoms): 14 s on 8 vCPUs (AMD EPYC).", "PBEsol single points for the adatom's vibrations in the DFT code, 2 runs (65 atoms): 216 to 293 s each on 16 vCPUs (AMD EPYC).", "r²SCAN+rVV10 single point of a clean slab, with the search for lower states, in the DFT code (64 atoms): 1,396 s on 16 vCPUs (AMD EPYC).", "r²SCAN+rVV10 states of a free atom in the DFT code (1 atoms): 43 s on 8 vCPUs (AMD EPYC).", "r²SCAN+rVV10 points that settle a minimum, and its search for lower states, in the DFT code, 3 runs (65 atoms): 3,355 to 6,807 s each on 16 vCPUs (AMD EPYC, Intel Xeon).", "r²SCAN+rVV10 points that settle a saddle, and its search for lower states, in the DFT code, 6 runs (65 atoms): 1,751 to 23,296 s each on 16 vCPUs (AMD EPYC, Intel Xeon).", "r²SCAN+rVV10 points that settle a saddle, and its search for lower states, in the DFT code, 2 runs (65 atoms): 146 to 329 s each on one H100.", "r²SCAN+rVV10 points that settle a minimum, and its search for lower states, in the DFT code (65 atoms): 176 s on one H100.", "RPBE relaxation of a bulk metal in the DFT code (1 atoms): 6 s on 8 vCPUs (AMD EPYC).", "RPBE relaxation of a clean slab, 2 runs (64 atoms): 37 to 165 s each on 16 vCPUs (AMD EPYC).", "RPBE single point of a clean slab, with the search for lower states, in the DFT code (64 atoms): 207 s on 16 vCPUs (AMD EPYC).", "RPBE states of a free atom in the DFT code (1 atoms): 16 s on 8 vCPUs (AMD EPYC).", "RPBE points that settle a minimum, and its search for lower states, in the DFT code, 2 runs (65 atoms): 196 to 438 s each on 16 vCPUs (AMD EPYC, Intel Xeon).", "RPBE points that settle a saddle, and its search for lower states, in the DFT code (65 atoms): 245 s on 16 vCPUs (AMD EPYC)."]}